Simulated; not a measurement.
{"formula": "NiTa2O6", "space_group": "P4_2/mnm", "property": "sound speeds, the Debye temperature, and rough estimates of the thermal conductivity", "method": {"name": "Christoffel's equation for sound, starting from the crystal as relaxed in AM05", "program": "VASP 6.6.1", "run_in": "AM05", "by_quantity": ["Debye temperature, longitudinal speed of sound, transverse speed of sound: AM05, from the elastic constants"], "in_general": "The elastic constants, from strained cells in the ground state's own method, give the speeds and the Debye temperature. Cahill's model gives the conductivity of a glass, and Slack's formula a rough one for the crystal, with no scattering calculated and the anharmonicity guessed from Poisson's ratio. In our test on 51 measured crystals, with r²SCAN's elastic constants, Slack's was typically off by a factor of 2.6, either way. The ground state's own program gives the stresses. Our own scripts fit the elastic constants to them, and apply the published formulas."}, "values": {"longitudinal_sound_speed_of_a_polycrystal_in_km/s": 6.07, "shear_sound_speed_of_a_polycrystal_in_km/s": 3.22, "Debye_mean_of_the_sound_speeds_in_km/s": 3.52, "highest_sound_speed_in_any_direction_in_km/s": 6.73, "lowest_sound_speed_in_any_direction_in_km/s": 2.26, "acoustic_impedance_of_a_polycrystal_in_MRayl": 51.6, "Debye_temperature_from_the_elastic_constants_in_K": 468, "least_lattice_thermal_conductivity_at_300_K_by_Cahill's_model_in_W/(m_K)": 1.17, "lattice_thermal_conductivity_at_300_K_by_Slack's_formula_in_W/(m_K)": 6.1}, "structure": {"cell": {"a": 4.736, "c": 8.991}, "sites": [["Ni", "2a", 0, 0, 0], ["Ta", "4e", 0, 0, 0.3305], ["O", "4f", 0.3082, 0.3082, 0], ["O", "8j", 0.2972, 0.2972, 0.3278]], "relaxed_in": "AM05", "starting_structure": "a measured one from the Crystallography Open Database"}, "notes_on_the_results": {"notes": ["Sound, from the elastic constants by VASP's AM05: in a polycrystal 6.07 km/s lengthwise and 3.22 in shear, from a bulk modulus of 196 GPa, a shear modulus of 88.0 GPa and a density of 8.51 g/cm³. Its acoustic impedance is 51.6 MRayl.", "The three waves' speeds in km/s are 5.40, 4.61 and 3.17 along a; 6.56, 3.17 and 3.17 along c. Over all directions they range from 2.26 to 6.73.", "Debye temperature: 468 K, from a mean speed of 3.52 km/s, which is over the single crystal's directions and weights the slowest waves most.", "Cahill's model gives 1.17 W/(m K) at 300 K for the conductivity that its lattice would have as a glass, which is roughly the least that it could have.", "Slack's formula gives 6.1 W/(m K) at 300 K, for 18 atoms in the primitive cell and a Grüneisen parameter of 1.80, which is only guessed from Poisson's ratio, 0.30. No scattering of phonons was calculated."]}, "run_times": {"this_calculation": ["The learned potential PET-OMat, finite-difference Hessian to precondition DFT's relaxation, 7 runs (36 atoms): 12 to 22 s each on 4 vCPUs (Intel Xeon), summing to 2.2 min.", "VASP, AM05 relaxation in a fixed cell for the elastic constants, 7 runs (36 atoms, 54 k-points, spin-polarised): from 16 min (4 steps) to 96 min (6 steps) on 32 vCPUs, summing to 6.8 h.", "Together these used 216 vCPU-hours."]}}